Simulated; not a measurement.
{"formula": "Li2TiO3", "space_group": "C2/c", "property": "orbital make-up of the electronic states", "method": {"name": "r²SCAN, with Löwdin's projections of the states", "program": "our DFT code", "known_error": "In our tests on 61 crystals, our DFT code and VASP agreed within 0.05 eV on a centre and 1 point on a share nine times in ten, but another choice of orbitals often changes a share by 10 to 60% of itself, and typically moves a centre by 0.1 eV, or by 0.3 for an early metal's d and 0.7 for a metal's p."}, "notes": ["Our DFT code projects the states on free atoms' orbitals, made orthogonal by Löwdin's method, and our own script averages over energy, so counts and shares are approximate.", "A shell's centre is the mean energy of the middle 80% of its filled states, over all its element's atoms, and its marks are the means around their 10% and 90% points. Its count includes its share of the bonds, so a formally empty shell has one too.", "What a shell has below the lowest energy that is counted, as in the 2s bands of N, O and F, is left out, so its count can be short.", "Energies are from the valence-band top, and states are counted down to −12 eV. A shell may have gaps between its marks, so its centre is a mean and needn't be a level. Weight in a distant band can pull a mark far out, and the centre too.", "The shares of the highest filled and the lowest empty state are means over any states that are degenerate with them. Those within 0.3 eV can differ, since a flatter band nearby can outweigh that state.", "The rest of the states lies in shells that aren't named, such as most elements' outer s, or in no orbital, as between the atoms. Most metals' empty p shells aren't projected on, so their neighbours' counts and shares take in part of that weight.", "The remaining notes are on the crystal's structure and ground state.", "In a wide-gap oxide of Ti, V, Nb, Ta, Mo or W, the gap in r²SCAN is typically 0 to 15% below the measured edge of absorption, by our tests."], "structure": {"cell": {"a": 5.047, "b": 8.761, "c": 9.694, "beta": 100.23}, "sites": [["Li", "4c", 0.25, 0.25, 0], ["Li", "4e", 0, 0.5842, 0.25], ["Li", "8f", 0.2396, 0.4203, 0.4995], ["Ti", "4e", 0, 0.2494, 0.25], ["Ti", "4e", 0, 0.9172, 0.25], ["O", "8f", 0.1057, 0.0842, 0.1365], ["O", "8f", 0.1389, 0.406, 0.1341], ["O", "8f", 0.1401, 0.2371, 0.6364]], "relaxed_in": "r²SCAN", "starting_structure": "a measured one from the Crystallography Open Database"}, "values": {"filled_shells": {"Ti 3d": {"electrons_per_atom": 2.0, "centre_eV": -3.01, "lower_mark_eV": -4.0, "upper_mark_eV": -1.5}, "O 2p": {"electrons_per_atom": 5.1, "centre_eV": -2.01, "lower_mark_eV": -3.8, "upper_mark_eV": -0.5}}, "shares_within_0.3_eV_of_the_valence_band_top_percent": {"O 2p": 97, "Ti 3d": 1, "the rest": 2}, "shares_within_0.3_eV_of_the_conduction_band_bottom_percent": {"Ti 3d": 81, "O 2p": 16, "the rest": 3}, "shares_of_the_highest_filled_state_percent": {"O 2p": 99, "the rest": 1}, "shares_of_the_lowest_empty_state_percent": {"Ti 3d": 79, "O 2p": 16, "the rest": 5}}, "ground_state": {"method": "r²SCAN", "program": "our DFT code", "energy_above_hull_meV_per_atom": 0, "magnetic_order": "none"}, "run_times": {"this_property": ["Our DFT code, r²SCAN single point with density of states (24 atoms, 108 k-points, 1,014-point k-mesh for the density of states): 28 s on 16 vCPUs (AMD EPYC)."]}}